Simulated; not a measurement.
{"formula": "ZnGaAsS", "space_group": "R3m", "property": "point defect", "of": {"defect": "Co on Zn's site"}, "method": {"name": "r²SCAN supercell at one k-point, searched from several starting structures in PBEsol, corrected for its size, and set against HSE06's band edges", "program": "VASP 6.6.1, with our DFT code for the band edges and the permittivity, and pydefect 0.10.1 for the correction", "known_error": "Twenty-nine levels of Ti to Cu, nearly all in tetrahedral semiconductors, were 0.2 eV from measured ones on average, but both in gaps of over 3.5 eV were 0.8 too high; formation energies were 0.5 eV off for Schottky and Frenkel pairs, nearly all in halides, and a like calculation of neutral oxygen vacancies was 0.8 eV off."}, "notes": ["Charges from +3 to −3 were calculated, in a supercell of 48 atoms whose images lie 10.4 Å apart. There, at one mean-value k-point, away from Γ, VASP relaxed 35 defect structures with PBEsol, and then, with r²SCAN, the best at each charge that the defect held. A relaxation stops, often at its first step in the second functional, once it is predicted to gain under 4 meV more in the first or 8 meV in the second, and that gain is counted. One that runs out of steps may have up to 50 meV left. The size correction (after Kumagai and Oba) uses a static permittivity of 10.7 to 11.1 by axis.", "Only the nearest neighbours are listed, so longer bonds may be left out.", "The remaining notes are on the crystal's structure and ground state.", "The gap in r²SCAN is typically 20 to 30% too narrow, by our tests."], "caution": "Some of these results are doubtful; see the notes after them.", "values": {"host_band_gap_eV": 1.92, "stable_charges": [0, -1], "further_charges_may_be_stable": true, "transition_levels": [{"charges": "0/-1", "above_valence_band_eV": 1.18, "below_conduction_band_eV": 0.73}], "formation_energy_with_fermi_level_at_valence_band_top_eV": {"0": 0.19, "-1": 1.38, "-2": 4.18}, "formation_energy_with_fermi_level_in_mid_gap_eV": 0.19, "growth_for_these_energies": {"favours_the_defect": "most", "chemical_potentials_from_elements_at_0_K_eV": {"Co": 0.0, "Zn": -0.87}, "in_equilibrium_with": ["the phases into which the crystal would decompose, in its place", "elemental Co", "solid GaAs from the Materials Project", "solid ZnS from the Materials Project", "solid CoAs₂ from the Materials Project", "solid ZnGa₂S₄ from the Materials Project"]}, "unpaired_electrons": {"0": 3, "-1": 2}, "capture_of_a_carrier": {"charge_before": -1, "captures": "hole", "zero_phonon_line_eV": 1.18, "relaxation_energy_eV": 0.19, "mean_phonon_energy_meV": 21, "huang_rhys_factor": 8.8, "classical_barrier_to_nonradiative_capture_eV": 1.3, "emission_peak_if_radiative_eV": 0.99, "emission_width_at_300_K_eV": 0.24}}, "structure": {"cell": {"a": 3.922, "c": 19.163}, "sites": [["Zn", "3a", 0, 0, 0], ["Ga", "3a", 0, 0, 0.4974], ["As", "3a", 0, 0, 0.8732], ["S", "3a", 0, 0, 0.3748]], "relaxed_in": "r²SCAN", "starting_structure": "a calculated one, made by putting other elements into a structure from the Materials Project or the Crystallography Open Database and relaxing it with the learned potential PET-OMat"}, "ground_state": {"method": "r²SCAN", "program": "our DFT code", "energy_above_hull_meV_per_atom": 40, "magnetic_order": "none"}, "notes_on_the_results": {"notes": ["Aligned by the mean electrostatic potential, HSE06's valence-band top lies 0.21 eV below r²SCAN's, and its conduction-band bottom 0.23 eV above r²SCAN's, whose gap is 1.48 eV with the supercell's settings. Unless it is said below, a deep level stays put while those edges move, so its depth changes by that edge's shift.", "At a charge of 0, with three unpaired electrons and 89% of the atoms' spin on one Co, it has 3 S at 2.34 Å and 1 As at 2.43 Å, where Zn had 3 S at 2.40 Å and 1 As at 2.43 Å. At a charge of −1, with two unpaired electrons and 96% of the atoms' spin on one Co, it has 3 S at 2.30 to 2.35 Å and 1 As at 2.42 Å, where Zn had 3 S at 2.40 Å and 1 As at 2.43 Å.", "These energies put the crystal 40 meV per atom above its competing phases of other formulas, so it is taken as level with them, which narrows the chemical potentials' range or fixes them.", "At a charge of −1 the defect can capture a hole from the valence-band top, which frees 1.18 eV. The atoms then move, by 2.2 amu^½ Å in mass-weighted distance, and give 0.19 eV to phonons, so the emission peaks at 0.99 eV. Of that relaxation, 0.07 eV is the correction for the cell's size, mostly for the ions' polarisation beyond it. The motion and its forces are only those within the cell. By the forces that set off that motion, the phonons' mean energy is 21 meV, and so the Huang–Rhys factor is 8.8. That makes the band 0.15 eV wide at half its height in the cold, and 0.24 eV at 300 K. The two states' parabolas cross 1.3 eV up, which is the classical barrier to capture without light. Any error in HSE06's gap passes into these energies. Stiff modes rule the phonons' mean energy, so the Huang–Rhys factor is a lower bound. This isn't the light of a transition within Co's own d or f shells, which wasn't calculated. In our tests in GaN, this method's emission peaks were 0.15 to 0.9 eV too low.", "Where Co has a partly filled d or f shell, its levels are less sure, since r²SCAN misplaces such a shell. At a charge of +1 a state with two unpaired electrons lay lowest in PBEsol, but had some of its charge in a band. So the one that was kept, with no unpaired electrons, may be an excited state, and that charge more stable than it seems.", "With the Fermi level at the valence-band top, the formation energy is 3.37 eV at a charge of +3, 1.66 eV at +1 and 7.17 eV at −3. By these runs those charges are never stable, and in a larger cell the defect may not keep them.", "With the Fermi level less than 0.54 eV below the conduction-band bottom its energy is below zero, so it would form until it had pushed the Fermi level back."]}, "run_times": {"this_property": ["Our DFT code, r²SCAN single point (4 atoms, 108 k-points): 7 s on 4 vCPUs (Intel Xeon).", "Our DFT code, HSE06 single point with band energies (4 atoms, 196 k-points, bands at 1 k-point): 32 s on 16 vCPUs (AMD EPYC).", "Our DFT code, r²SCAN single point with band energies (4 atoms, 256 k-points, bands at 4 k-points): 6 s on 4 vCPUs (AMD EPYC).", "Our DFT code, r²SCAN DFPT Γ-point phonons, permittivity and Born charges with their ground state (4 atoms, 256 k-points, 864-point k-mesh for the density and further k-points of its own for the field's response): 91 s on 4 vCPUs (AMD EPYC).", "pydefect, finite-size charge corrections, 39 runs: 2 to 4 s each on 4 vCPUs (AMD EPYC), summing to 98 s.", "Its runs, timed or not, include those on the perfect crystal, and any on an element, but not those behind its hull of competing phases."]}}